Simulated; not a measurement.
{"formula": "VNi6Ge", "space_group": "P4/mmm", "property": "magnetic ground state among collinear orders", "method": {"name": "r²SCAN", "program": "dft", "known_error": "On metals of V to Ni other than oxides and halides in our tests, it told rightly whether a magnet has a net moment or is an antiferromagnet in 82 of 96, made strong magnets' net moments 14% too large on average, and gave moments to 13 of 22 that have no magnetic order. Its competing phases and elements may have used any of our builds. Put on one zero, their energies agreed within 0.13 meV per atom in nine of ten, but about one magnetic run in fifty ended in another state."}, "notes": ["The moments are spins alone, and a site's is that within a sphere whose radius is about 0.4 of its atom's shortest bond.", "A label such as Ni2 counts that element's sites, in the structure's order.", "The polarisation is averaged over about 0.1 eV.", "Moments that are too large can reverse the polarisation's sign, as they do in iron.", "In our tests r²SCAN made most magnetic metals' net moments too large, a few by over half. A weak moment can be several times too large, and even a large one may not be real."], "caution": "Some of these results are doubtful; see the notes after them.", "structure": {"cell": {"a": 3.525, "c": 7.048}, "sites": [["V", "1a", 0, 0, 0], ["Ni", "1c", 0.5, 0.5, 0], ["Ni", "1d", 0.5, 0.5, 0.5], ["Ni", "4i", 0, 0.5, 0.2446], ["Ge", "1b", 0, 0, 0.5]], "relaxed_in": "r²SCAN", "starting_structure": "a calculated one, made by putting other elements into a structure from the Materials Project or the Crystallography Open Database and relaxing it with the learned potential PET-OMat"}, "values": {"magnetic_order": "ferromagnetic", "kind_of_order_is_decided_in_this_method": false, "net_moment_μB_per_formula_unit": 0.21, "magnetisation_T": 0.028, "site_moments_μB": {"V": 0.16, "Ni2": 0.04}, "spin_polarisation_at_fermi_level_percent": 26, "list_of_orders": [{"order": "parallel spins", "energy_meV_per_magnetic_atom": 0}, {"order": "no moments", "energy_meV_per_magnetic_atom": 0.7}]}, "ground_state": {"method": "r²SCAN", "program": "dft", "energy_above_hull_meV_per_atom": 12}, "notes_on_the_results": {"notes": ["By their coarse meshes of k-points, the list's energies can be several meV off.", "The magnetic order is undecided, since the lowest states are too close to rank with confidence. The values are for one of them. DFT often gives a metal weak moments that the real one lacks, so this one's may not be real.", "This is the lowest state found from eight collinear starts. The list's distances and energies, per V, are from rougher runs with fewer k-points, on the structure relaxed from parallel spins. With the full k-points, and relaxed only where that promised a gain, the best other state lies 0.6 meV per V higher."]}}